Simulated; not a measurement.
{"formula": "La3AuC", "space_group": "P2_1/m", "property": "Bader charges", "method": {"name": "r²SCAN, with Bader's analysis of the density", "program": "our DFT code", "known_error": "In our tests on over 100 crystals, our DFT code's and VASP's mean charges of an element differed by 0.01 e in the median, and by about 0.3 e at most, in perchlorates, where our DFT code's match a calculation with all the electrons."}, "notes": ["Sites are numbered by element in the order of the structure's list, and are given only where an element's atoms differ by 0.05 e or more.", "A Bader charge is not an oxidation state: in a salt it's usually smaller, and in an alloy it also counts how the atoms share the space.", "Our own script averages the atoms' charges, and gives any maximum of the density on a bond between two like atoms of a non-metal or metalloid to those atoms.", "Electrons between the atoms, as in an electride, count as an atom's unless the density has a maximum there.", "The values leave out spin–orbit coupling."], "caution": "The crystal's structure or ground state is in some doubt; see the notes after the results.", "structure": {"cell": {"a": 7.508, "b": 3.871, "c": 9.906, "beta": 106.87}, "sites": [["La", "2e", 0.0852, 0.25, 0.3743], ["La", "2e", 0.2195, 0.25, 0.9176], ["La", "2e", 0.5829, 0.25, 0.3208], ["Au", "2e", 0.7519, 0.25, 0.8317], ["C", "2e", 0.1684, 0.25, 0.652]], "relaxed_in": "r²SCAN", "starting_structure": "a calculated one from the Alexandria database"}, "values": {"mean_charges_e": {"La": 1.22, "Au": -1.65, "C": -1.99}, "charges_of_unlike_sites_e": {"La1": 1.38, "La2": 1.14, "La3": 1.13}, "mean_basin_volumes_Å3": {"La": 27.3, "Au": 37.1, "C": 18.7}}, "ground_state": {"method": "r²SCAN", "program": "our DFT code", "energy_above_hull_meV_per_atom": 53, "magnetic_order": "none"}, "notes_on_the_results": {"notes": ["The remaining notes are on the crystal's structure and ground state.", "Started from a learned potential's guess instead, DFT relaxes the crystal into another form, with space group P2_1/m and 27.53 Å³ per atom, which is 8 meV per atom lower, and which the energy above the hull doesn't count."]}, "run_times": {"this_property": ["Our DFT code, r²SCAN single point with Bader charges (10 atoms, 330 k-points): 26 s on 16 vCPUs (Intel Xeon)."]}}